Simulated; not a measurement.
{"formula": "Rb2NpO4(O2)", "space_group": "Immm", "property": "band gap", "method": {"name": "HSE06, without phonons or spin–orbit coupling, but for the values that name the coupling", "program": "dft", "known_error": "We have no test on such magnets, and in our tests on 44 magnetic insulators of 3d metals HSE06 missed the measured gap by 0.7 eV on average."}, "notes": ["Whether the gap is direct is judged in the zone of the magnetic cell, which is twice as large as the crystal's primitive cell and folds its bands.", "That is with the moments along c, and is only an estimate, since a magnet's band edges may be other states in the two methods.", "The remaining notes are on the crystal's structure and ground state.", "r²SCAN can choose the wrong magnetic order, or give one to a crystal that really has none."], "values": {"band_gap_eV": 2.59, "gap_type": "direct", "least_direct_gap_eV": 2.59, "band_gap_with_spin_orbit_eV": 2.44, "sizes_of_the_largest_moments_within_atomic_spheres_μB": {"O": 0.32}}, "structure": {"cell": {"a": 4.961, "b": 5.992, "c": 11.702}, "sites": [["Rb", "4i", 0, 0, 0.3348], ["Np", "2a", 0, 0, 0], ["O", "4h", 0, 0.3892, 0.5], ["O", "8l", 0, 0.2142, 0.1171]], "relaxed_in": "r²SCAN", "starting_structure": "a calculated one from the Alexandria database"}, "ground_state": {"method": "r²SCAN", "program": "dft", "energy_above_hull_meV_per_atom": 97, "band_gap_eV": 0.89, "band_gap_with_spin_orbit_eV": 0.74, "magnetic_order": "antiferromagnetic"}, "notes_on_the_results": {"notes": ["The gap with spin–orbit coupling is HSE06's, less the 0.15 eV that the coupling takes from the gap in r²SCAN on this structure."]}, "run_times": {"this_property": ["HSE06 single point with band energies (18 atoms, 3×3×3 k-mesh, bands at 8 k-points, spin-polarised): 5.3 min on 16 vCPUs (Intel Xeon)."]}}